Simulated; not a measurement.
{"formula": "Sn3GeSe4", "space_group": "Pm", "property": "point defect", "of": {"defect": "N on Se's site", "site": ["Se", "1a", 0.3972, 0, 0.2528]}, "method": {"name": "r²SCAN+rVV10 supercell at one k-point, searched from several starting structures in PBEsol, corrected for its size, and set against HSE06's band edges", "program": "VASP 6.6.1, with our DFT code for the band edges and the permittivity, and pydefect 0.10.1 for the correction", "known_error": "Twenty-four acceptors' levels were 0.26 eV from measured ones on average, and mostly too deep; formation energies were 0.5 eV off for Schottky and Frenkel pairs, nearly all in halides, and a like calculation of neutral oxygen vacancies was 0.8 eV off."}, "notes": ["Charges from +1 to −3 were calculated, in a supercell of 48 atoms whose images lie 10.0 Å apart. There, at one mean-value k-point, away from Γ, VASP relaxed 20 defect structures with PBEsol, and then, with r²SCAN+rVV10, the best at each charge that the defect held. A relaxation stops, often at its first step in the second functional, once it is predicted to gain under 4 meV more in the first or 8 meV in the second, and that gain is counted. One that runs out of steps may have up to 50 meV left. The size correction (after Kumagai and Oba) uses a static permittivity of 24 to 34 by axis. Of three sites it is on the one that is lowest at a charge of −1, by 0.29 and 0.40 eV in PBEsol. Its other charges were started only there, and on another site its levels may differ. Of the four sites that Se has, only three were calculated.", "Only the nearest neighbours are listed, so longer bonds may be left out."], "caution": "Some of these results are doubtful; see the notes after them.", "values": {"stable_charges": null, "transition_levels": null, "formation_energy_with_fermi_level_at_valence_band_top_eV": null, "formation_energy_with_fermi_level_in_mid_gap_eV": null}, "structure": {"cell": {"a": 4.579, "b": 4.039, "c": 11.367, "beta": 90.19}, "sites": [["Sn", "1a", 0, 0, 0], ["Sn", "1a", 0.2706, 0, 0.4906], ["Sn", "1b", 0.4959, 0.5, 0.7297], ["Ge", "1b", 0.7556, 0.5, 0.2351], ["Se", "1a", 0.3972, 0, 0.2528], ["Se", "1a", 0.8991, 0, 0.7574], ["Se", "1b", 0.4025, 0.5, 0.9668], ["Se", "1b", 0.8691, 0.5, 0.4547]], "relaxed_in": "r²SCAN+rVV10", "starting_structure": "a calculated one from the Open Quantum Materials Database"}, "ground_state": {"method": "r²SCAN+rVV10", "program": "our DFT code", "energy_above_hull_meV_per_atom": 14, "magnetic_order": "none"}, "notes_on_the_results": {"notes": ["The band edges are HSE06's, by our DFT code, 0.9 eV apart. Aligned by the mean electrostatic potential, HSE06's valence-band top lies 0.11 eV below r²SCAN+rVV10's, and its conduction-band bottom 0.07 eV above r²SCAN+rVV10's, whose gap is 0.77 eV with the supercell's settings. These values leave out spin–orbit coupling, which narrows the ground state's gap by 0.03 eV. Unless it is said below, a deep level stays put while those edges move, so its depth changes by that edge's shift.", "The defect's levels aren't settled, since at a charge of +1 the whole cell rearranged. Started from the same rearrangement, the perfect supercell gains nothing that matters in PBEsol, so the rearrangement is the defect's own, and reaches too far for this cell.", "The study goes on without counting those runs of the defect, so none of the numbers below is settled. That leaves no calculated state at a charge of +1, though one there may be stable. It may lie far lower, so any formation energy below may be far too high, and any charge beyond those that were calculated is a guess. As the Fermi level rises through the gap, the defect's charge goes from 0 to −1. (0/−1) is shallow: no deeper state of its hole was found, and a hydrogen-like model with a calculated band mass of 0.32 free-electron masses binds it by under 0.01 eV.", "At a charge of −1, it has 2 Ge at 1.99 Å and 2 Sn at 2.28 to 2.38 Å, where Se had 2 Ge at 2.61 Å and 1 Sn at 2.77 Å, and lies 0.5 Å off the site, and one Sn atom has moved 1.3 Å towards the defect's site.", "Formation energy, not settled: 2.24 eV with the Fermi level in mid-gap (2.71 eV at the valence-band top and 1.77 eV at the conduction-band bottom), under the conditions of growth that favour the defect most, with chemical potentials, counted from the elements at 0 K, of −1.03 eV for N and −0.48 eV for Se, in equilibrium with elemental Ge, N₂ gas at 1000 K and 1 bar and solid GeSe from Alexandria. These energies put the crystal 14 meV per atom above its competing phases of other formulas, which is within the functional's error, so it is taken as level with them, which narrows the chemical potentials' range or fixes them.", "At a charge of +1 and −3 at least one starting structure didn't settle, or rearranged the whole cell, and is left out.", "These further numbers aren't settled. A state at a charge of +1 isn't counted, since the whole cell rearranged. If it is counted, then by r²SCAN+rVV10's own states, at +1, −1, −2 and −3, the uncounted state at a charge of +1 misses being stable by 1.51 eV. In PBEsol the perfect supercell rearranges too, and falls by 1.07 eV, so a rearranged cell's energy may include a gain that isn't the defect's.", "The test by which the rearrangement is called the defect's own counts from a perfect supercell that had already rearranged with no defect. By PBEsol, that cell's atoms had moved by 0.42 Å in the root mean square, and it had fallen by 1.07 eV (22 meV per atom). So at the search's rough settings the crystal itself isn't stable, and the rearrangement may not be the defect's own.", "The remaining notes are on the crystal's structure and ground state.", "At its size, the gap in r²SCAN+rVV10 is typically 20 to 40% too narrow, by our tests, and can be under half the real one."]}, "run_times": {"this_property": ["Our DFT code, r²SCAN single point, 2 runs (8 atoms): 15 s (50 k-points) and 37 s (192 k-points) on 4 vCPUs (AMD EPYC).", "Our DFT code, r²SCAN single point with band energies (8 atoms, 100 k-points, bands at 178 k-points): 15 s on 16 vCPUs (AMD EPYC).", "Our DFT code, r²SCAN single point with band energies, 2 runs (8 atoms, 100 k-points): 30 s (bands at 56 k-points) and 32 s (bands at 68 k-points) on 4 vCPUs (AMD EPYC).", "Our DFT code, HSE06 single point with band energies (8 atoms, 72 k-points, bands at 6 k-points): 3.5 min on 16 vCPUs (AMD EPYC).", "Our DFT code, r²SCAN single point with band energies (8 atoms, 96 k-points, bands at 4 k-points): 16 s on 4 vCPUs (AMD EPYC).", "Our DFT code, r²SCAN DFPT Γ-point phonons, permittivity and Born charges with their ground state (8 atoms, 100 k-points, 840-point k-mesh for the density and further k-points of its own for the field's response): 3.2 min on 16 vCPUs (AMD EPYC).", "pydefect, finite-size charge corrections, 21 runs: 2 to 3 s each on 4 vCPUs (AMD EPYC), summing to 50 s.", "Its runs, timed or not, include those on the perfect crystal, and any on an element, but not those behind its hull of competing phases."]}}